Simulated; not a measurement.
{"formula": "SrCaCdBr6", "space_group": "P-31c", "property": "orbital make-up of the electronic states", "method": {"name": "r²SCAN+rVV10, with Löwdin's projections of the states", "program": "our DFT code", "known_error": "In our tests on 61 crystals, our DFT code and VASP agreed within 0.05 eV on a centre and 1 point on a share nine times in ten, but another choice of orbitals often changes a share by 10 to 60% of itself, and typically moves a centre by 0.1 eV, or by 0.3 for an early metal's d and 0.7 for a metal's p."}, "notes": ["Our DFT code projects the states on free atoms' orbitals, made orthogonal by Löwdin's method, and our own script averages over energy, so counts and shares are approximate.", "A shell's centre is the mean energy of the middle 80% of its filled states, over all its element's atoms, and its marks are the means around their 10% and 90% points. Its count includes its share of the bonds, so a formally empty shell has one too.", "In our tests against measurement (in arXiv:1505.05245 and arXiv:2007.11150), r²SCAN put the d states of Zn and Cd 1.6 to 3.2 eV too high.", "Energies are from the valence-band top, and states are counted down to −17 eV. A shell may have gaps between its marks, so its centre is a mean and needn't be a level. Weight in a distant band can pull a mark far out, and the centre too.", "The shares of the highest filled and the lowest empty state are means over any states that are degenerate with them. Those within 0.3 eV can differ, since a flatter band nearby can outweigh that state.", "The empty d shells of Sr and Ca are projected on for the shares, and not for the counts.", "The d shells of Sr and Ca are wide enough to take in part of the neighbours' states, so their weight in the filled states can be too high.", "These states are calculated without spin–orbit coupling, which would split Br 4p.", "The remaining notes are on the crystal's structure and ground state.", "The gap of a halide in r²SCAN+rVV10 is typically 25 to 35% too narrow, by our tests."], "caution": "Some of these results are doubtful; see the notes after them.", "structure": {"cell": {"a": 7.183, "c": 13.148}, "sites": [["Sr", "2b", 0, 0, 0], ["Ca", "2c", "1/3", "2/3", 0.25], ["Cd", "2d", "2/3", "1/3", 0.25], ["Br", "12i", 0.0108, 0.3589, 0.628]], "relaxed_in": "r²SCAN+rVV10", "starting_structure": "a calculated one from the Alexandria database"}, "values": {"filled_shells": {"Cd 4d": {"electrons_per_atom": 10.0, "centre_eV": -6.87, "lower_mark_eV": -7.0, "upper_mark_eV": -6.8}, "Br 4p": {"electrons_per_atom": 5.7, "centre_eV": -1.14, "lower_mark_eV": -2.4, "upper_mark_eV": -0.2}}, "shares_within_0.3_eV_of_the_valence_band_top_percent": {"Br 4p": 97, "Sr 4d": 1, "Cd 4d": 1, "Ca 3d": 1, "the rest": 1}, "shares_within_0.3_eV_of_the_conduction_band_bottom_percent": {"Br 4p": 17, "Ca 3d": 3, "Sr 4d": 3, "the rest": 77}, "shares_of_the_highest_filled_state_percent": {"Br 4p": 100}, "shares_of_the_lowest_empty_state_percent": {"Br 4p": 12, "Ca 3d": 2, "Sr 4d": 1, "the rest": 86}}, "ground_state": {"method": "r²SCAN+rVV10", "program": "our DFT code", "energy_above_hull_meV_per_atom": 34, "magnetic_order": "none"}, "notes_on_the_results": {"notes": ["The rest of the states lies in shells that aren't named, such as most elements' outer s, or in no orbital, as between the atoms. At the conduction-band bottom it is so large that the named shells are a poor description. Most metals' empty p shells aren't projected on, so their neighbours' counts and shares take in part of that weight."]}, "run_times": {"this_property": ["Our DFT code, r²SCAN+rVV10 single point with density of states, 2 runs (18 atoms, 48 k-points, 405-point k-mesh for the density of states): 38 to 47 s each on 16 vCPUs (Intel Xeon).", "Of these, the runs added for the analysis of the shells (methods run: r²SCAN+rVV10) used 10 vCPU-minutes.", "Of these, the runs added for the analysis of the band edges (methods run: r²SCAN+rVV10) used 13 vCPU-minutes.", "A calculation may also rest on runs that weren't added for it."]}}